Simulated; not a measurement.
{"formula": "Ba3BiTe2O9", "space_group": "P-3m1", "property": "optical response and colour of a metal", "method": {"name": "r²SCAN", "program": "dft", "known_error": "In our tests on 21 metals, its reflectance near 633 nm missed the measured one by 4 percentage points in the median, but by 19 to 28 in copper, TiN and AuAl₂, and in an earlier test by 38 in VN."}, "notes": ["The spectrum is that of independent particles, without local fields or spin–orbit coupling. The free electrons' damping isn't calculated, but taken as 0.1 eV. The transitions between bands are smeared by 0.1 eV, and their lifetimes, which would smooth peaks and dips, are left out.", "A reflectance is a flat surface's at normal incidence, and the colour is that of its mirror reflection in daylight. They and ε are means over polarisations. The film is free-standing and has that mean ε, and the sunlight is AM1.5G. The sphere is far smaller than the wavelength, and a value for a range is a mean over photon energy. The dip is the lowest clear local minimum from 390 to 750 nm, and its place is only rough.", "The lowest plasmon is taken as the first energy at which ε₁ rises through zero with an ε₂ under 2, or under 5 if that zero is sharp. The strongest peak of energy loss can lie far higher."], "structure": {"cell": {"a": 6.127, "c": 7.498}, "sites": [["Ba", "1a", 0, 0, 0], ["Ba", "2d", "1/3", "2/3", 0.322], ["Bi", "1b", 0, 0, 0.5], ["Te", "2d", "1/3", "2/3", 0.8323], ["O", "3e", 0.5, 0, 0], ["O", "6i", 0.1773, 0.8227, 0.6768]], "relaxed_in": "r²SCAN", "starting_structure": "a calculated one from the Alexandria database"}, "values": {"unscreened_plasma_energy_of_free_electrons_eV": 2.65, "least_unscreened_plasma_energy_over_polarisations_eV": 2.45, "polarisation_of_plasmon_and_onset": "across c", "lowest_plasmon_eV": 0.97, "interband_onset_eV": 1.14, "width_of_clear_window_above_plasmon_eV": 0.17, "reflectance_percent": {"450 nm": 20, "550 nm": 15, "633 nm": 14, "650 nm": 15}, "permittivity_at_633_nm": {"ε1": 3.6, "ε2": 2.3}, "dip_in_reflectance": {"wavelength_nm": 610, "reflectance_percent": 14}, "interband_ε2": {"0.5 eV": 0.0, "0.75 eV": 0.0, "1 eV": 0.04, "1.25 eV": 2.0, "1.5 eV": 3.6, "2 eV": 2.1, "3 eV": 3.1, "5 eV": 3.7}, "colour_CIELAB": {"L*": 46, "a*": 0, "b*": -9, "C*": 9}, "sunlight_absorbed_by_an_opaque_piece_percent": 76, "daylight_through_a_10_nm_film_percent": 79, "width_of_hyperbolic_range_eV": 0.0, "absorption_of_a_small_sphere_in_water_um2_per_um3": {"400 to 700 nm": 8.6, "700 to 1350 nm": 6.8}, "mean_interband_ε2_from_800_to_2500_nm": 1.1}, "ground_state": {"method": "r²SCAN", "program": "dft", "energy_above_hull_meV_per_atom": 133, "magnetic_order": "none"}, "notes_on_the_results": {"notes": ["The free electrons' plasma energy is 2.65 eV (2.7 across c and 2.4 along c). The plasmon is given for light polarised across c, where the crystal conducts best. With the transitions between bands, the lowest plasmon lies at 0.97 eV, where that polarisation's ε₁ rises through zero and ε₂, with the free electrons' part, is 0.84. By axis, the lowest plasmons are: 0.97 eV across c and 0.88 eV along c.", "Up to 8 eV, the mean ε₂ of the transitions between bands has local peaks of 3.8 at 1.6 eV, 4.4 at 3.4 eV and 4.8 at 7.0 eV. For light polarised across c, the ε₂ of the transitions between bands first reaches 1 at 1.14 eV. It stays under 1 from the plasmon up to 1.14 eV, which is a clear window of 0.17 eV.", "At 633 nm, depending on the polarisation, it reflects 13% across c and 17% along c, a contrast of 4 points.", "Between 0.5 and 5 eV, a small sphere of it in water absorbs with its most prominent peak at 0.83 eV, where its cross-section for each volume is 50 μm² per μm³ and ε is −3.4 + 1.3i for the polarisation that absorbs most. The sphere's plasmon needs ε₁ near −3.5 and a small ε₂.", "From 0.89 eV to 0.96 eV, ε₁ is negative for one polarisation and positive for another. But to count as hyperbolic it has to be larger in size than ε₂ in both, and no such range is 0.05 eV wide. Within that stretch it comes nearest at 0.93 eV, where ε is −0.89 + 0.93i across c and 0.86 + 0.74i along c.", "The remaining notes are on the crystal's structure and ground state.", "Spin–orbit coupling takes the ground state's density of states at the Fermi level from 0.10 to 0.14 per eV per atom."]}, "run_times": {"this_property": ["r²SCAN single point with independent-particle optics (15 atoms, 288 k-points, 154 bands, k·p interpolation between the k-points): 1.9 min on 4 vCPUs (Intel Xeon)."]}}